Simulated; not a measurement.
{"formula": "Rb5NaF6", "space_group": "C2/m", "property": "effective masses", "method": {"name": "r²SCAN without spin–orbit coupling or phonons, as the bare bands' conductivity masses, averaged over each edge's carriers at 300 K", "program": "The DFT code and BoltzTraP2 26.3.1", "known_error": "We have no test on bands as narrow as its holes', whose masses depend strongly on the functional, and whose real carriers often hop as small polarons, while in our tests the electrons' masses of 12 semiconductors were 8% off HSE06's."}, "notes": ["A carrier's mass is the harmonic mean over directions.", "The distance to the next band is the least at one k-point, among the states within 0.1 eV of the edge.", "Coordinates of k are in the reciprocal axes of the conventional cell.", "The remaining notes are on the crystal's structure and ground state.", "The gap of a halide in r²SCAN is typically 25 to 35% too narrow, by our tests."], "caution": "Some of these results are doubtful; see the notes after them.", "structure": {"cell": {"a": 6.733, "b": 11.649, "c": 6.691, "beta": 109.65}, "sites": [["Rb", "2a", 0, 0, 0], ["Rb", "4g", 0, 0.3324, 0], ["Rb", "4h", 0, 0.1665, 0.5], ["Na", "2d", 0, 0.5, 0.5], ["F", "4i", 0.2767, 0, 0.7311], ["F", "8j", 0.2298, 0.3482, 0.7336]], "relaxed_in": "r²SCAN", "starting_structure": "a calculated one from the Alexandria database"}, "values": {"electron_mass_mₑ": 0.5, "electron_masses_by_direction_mₑ": {"along b": 0.51, "across that direction": 0.5}, "electron_density_of_states_mass_mₑ": 0.5, "effective_density_of_conduction_states_at_300_K_per_cm3": 8.8e+18, "conduction_bottom_at": "Γ", "distance_to_the_next_conduction_band_eV": 2.18, "hole_mass_mₑ": 6.6, "hole_masses_by_direction_mₑ": {"along [10−1]": 3.0, "along [101]": 15, "along b": 18}, "hole_density_of_states_mass_mₑ": 25, "effective_density_of_valence_states_at_300_K_per_cm3": 3.1e+21, "valence_top_at": "zone-boundary point k = (0, 1, 0)", "distance_to_the_next_valence_band_eV": 0.0}, "ground_state": {"method": "r²SCAN", "program": "dft", "energy_above_hull_meV_per_atom": 42, "magnetic_order": "none"}, "notes_on_the_results": {"notes": ["The valence band comes within 0.02 eV of its top at Γ too.", "The interpolation failed our checks on a uniform k-mesh of 216 points, so these masses are from one of 576, with any finer points near the band edges.", "A check of the slopes at some points suggests that the interpolation makes the holes about 8% too heavy."]}, "run_times": {"this_property": ["r²SCAN single point with band energies, 11 runs (12 atoms, 36 k-points): from 9 s (bands at 68 k-points) to 28 s (bands at 792 k-points) on 16 vCPUs (Intel Xeon), summing to 3.1 min.", "r²SCAN single point with band energies (12 atoms, 36 k-points, bands at 1 k-point): 11 s on 4 vCPUs (Intel Xeon).", "BoltzTraP2, band interpolation and Boltzmann transport (12 atoms, 15 bands, 590 irreducible k-points): 14 s on 4 vCPUs (AMD EPYC).", "BoltzTraP2, band interpolation and Boltzmann transport (12 atoms, 15 bands, 2,165 irreducible k-points): 2.7 min on 32 vCPUs (Intel Xeon).", "Together these used 2.3 vCPU-hours."]}}